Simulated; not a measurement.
{"formula": "K2VBr2F4", "space_group": "Fmmm", "property": "lattice thermal conductivity", "of": {"temperature_K": 300}, "method": {"name": "the phonons' Boltzmann equation with three-phonon, four-phonon and isotope scattering but none by spins, and wave-like tunnelling between branches, on forces from r²SCAN+U", "program": "The DFT code, phono3py 4.13 and FourPhonon 1.3, with our own scripts for the force constants", "known_error": "Our test against measurement left out runs that failed such a check."}, "notes": ["The crystal is taken as perfectly ordered, and any mixing of its elements on one kind of site, as in a solid solution, would usually lower the conductivity, and greatly if their masses differ widely.", "The forces are those of the ferromagnetic state that was calculated, at 0 K. Heat that the spins carry is left out, and so is their scattering of phonons. That scattering would lower the lattice's part, above all where the spins are disordered. In our test at 300 K, MnF₂, MnO and MnTe, and NiO and Fe₂O₃ with a U, came out at 0.7 to 1.4 times their measured conductivities, but Cr₂O₃ at 3.4 times.", "Wavevectors q are in the reciprocal axes of the conventional cell.", "The remaining notes are on the crystal's structure and ground state.", "In our tests on five chlorides and bromides, the gap in r²SCAN with a U was up to 1.5 eV too narrow. We have tested no fluoride, whose gap may be several eV too narrow.", "r²SCAN+U can choose the wrong magnetic order, or give one to a crystal that really has none.", "A U can give moments to a compound with one d electron that really has none, as it does the metal SrVO₃, and VO₂, whose ions really pair."], "caution": "Some of these results are doubtful; see the notes after them.", "values": {"conductivity_W_per_m_K": null}, "structure": {"cell": {"a": 8.78, "b": 9.564, "c": 9.583}, "sites": [["K", "8f", 0.25, 0.25, 0.25], ["V", "4a", 0, 0, 0], ["Br", "8g", 0.2887, 0, 0], ["F", "16m", 0, 0.1328, 0.1372]], "relaxed_in": "r²SCAN+U (U = 1 eV on V)", "starting_structure": "a calculated one, made by putting other elements into a structure from the Materials Project or the Crystallography Open Database and relaxing it with the learned potential PET-OMat"}, "ground_state": {"method": "r²SCAN+U", "program": "dft", "energy_above_hull_meV_per_atom": 8, "magnetic_order": "ferromagnetic", "kind_of_order_is_decided_in_this_method": false}, "notes_on_the_results": {"notes": ["The conductivity isn't settled, since the fitted force constants miss the harmonic forces by 8.4%, where the limit is 5%. That is a failure of the fit, which in a magnet or a metal can come of the electrons changing their state as the atoms move.", "The fitted force constants miss the cubic forces by 27.8%, where the limit is 25%. That is a failure of the fit, which in a magnet or a metal can come of the electrons changing their state as the atoms move. Its phonons' widths are on average 28.1% of their frequencies, counting none as over 100%, where we trust this perturbation theory only up to 8%. Without four-phonon scattering, whose calculated rates are unsure once they are so high, the mean width would be 9.9%. The solution itself came to 0.43 W/(m K), as a mean over directions. That and the figures below may be far off, and count as no values. In our tests, crystals that were too anharmonic mostly came out at 0.4 to 0.9 times their measured conductivities, but CuI at 4 times. The force constants were fitted to the forces in 132 randomly displaced supercells, with Born charges found by perturbation theory with PBEsol+U, on the crystal as relaxed in that, with a U of 2.4 eV on V.", "By direction, the solution came to 0.30 W/(m K) along a, 0.50 along b and 0.49 along c.", "The heat capacity is 1.66 MJ/(m³ K). In displacements as large as classical thermal motion's, the cubic forces are 24% of the harmonic ones. The strongest bonds set that figure, which says little of a loosely held atom. Over all the modes, most of which carry little heat, the phonons' widths are on average 28.1% of their frequencies, and would be 9.9% without four-phonon scattering. Four-phonon collisions make 31% of the scattering of those that carry the heat.", "Half of the heat is carried by phonons below 54 cm⁻¹, and nine tenths below 329, in a spectrum that reaches 651 and whose widest gap runs from 396 to 568. Half is carried by free paths of over 0.83 nm, in modes that hold 2.6% of the heat capacity. Half is carried by phonons that are faster than 1.4 km/s, and half by those that live longer than 0.62 ps. These medians follow whichever modes still carry the heat, so more scattering can raise them.", "By frequency, in steps of 50 cm⁻¹ from zero, the shares of the heat are 45, 14, 16, 5, 2, 0 and 12%, with 5% above 350. By branch, counted from the lowest at each wavevector, the first 6 carry 5, 24, 13, 13, 2 and 2%, and the other 21 together 41%.", "These are the 8 modes with the largest shares of the heat on this mesh of 1,372 wavevectors, each with its number of equivalent wavevectors, its frequency, speed and lifetime, and their joint share: branch 2 at q = (1/7, 1/7, 0), ×4, 13 cm⁻¹, 1.9 km/s, 12 ps, 3.4%; branch 2 at q = (1/7, 0, 0), ×2, 7 cm⁻¹, 1.3 km/s, 38 ps, 3.0%; branch 2 at q = (1/7, 0, 1/7), ×4, 14 cm⁻¹, 2.0 km/s, 8.2 ps, 2.6%; branch 3 at q = (0, 1/7, 0), ×2, 15 cm⁻¹, 2.9 km/s, 6.5 ps, 2.5%; branch 3 at q = (0, 0, 1/7), ×2, 15 cm⁻¹, 3.0 km/s, 4.5 ps, 1.9%; branch 1 at q = (0, 0, 1/7), ×2, 5 cm⁻¹, 1.1 km/s, 24 ps, 1.2%; branch 2 at q = (0, 1/7, 1/7), ×4, 8 cm⁻¹, 1.4 km/s, 8.0 ps, 1.2%; branch 1 at q = (0, 1/7, 0), ×2, 6 cm⁻¹, 1.3 km/s, 17 ps, 1.2%. The modes nearest Γ also stand for the longer waves that the mesh misses, so their shares, and those of the lowest frequencies, depend on the mesh. The four-phonon rates are sampled at random, so the lifetime and share of a mode that is scattered mostly that way can be far off.", "It would be 89% higher without four-phonon scattering, the same with one isotope of each element, and the same by relaxation times, which treat every collision as resisting the flow. The rise without four-phonon scattering is more than those collisions' share suggests, partly since it rests on modes with little other scattering, which are sampled coarsely. Tunnelling between modes gives 72% of it, or 0.31 W/(m K), which is left out of the shares of the heat above. Our own correction for the longest sound waves, which phono3py's mesh samples poorly, gives 2% of the conductivity. In grains of 100 nm, whose walls scatter every phonon, it is 0.42 W/(m K), or 98% as much. That includes 0.31 W/(m K) of tunnelling, which was calculated again with the walls' scattering added to the modes' widths. Of the heat in those grains, tunnelling aside, half is carried below 57 cm⁻¹ and nine tenths below 329, and the lowest three branches carry 39%. With tunnelling, the conductivity within such a grain is 0.29 W/(m K) along a, 0.49 along b and 0.48 along c. Tunnelling isn't calculated again for the mean values without four-phonon scattering and with one isotope of each element, but is held at 0.31 W/(m K).", "By the fitted force constants, the lowest optical mode at Γ is 35 cm⁻¹, with 100% of its kinetic energy on F; and the lowest mode of the waves that double the cell, at q = (1/2, 1/2, 1/2), is 25 cm⁻¹, with 47% of its kinetic energy on Br, 20% on F, 18% on K and 15% on V. Under 40 cm⁻¹ the fit can be off by tens of cm⁻¹, and can hide a weak instability. A mode can be low because its atoms are heavy, so these shares needn't show which atom is held most loosely.", "At 300 K its phonons are strongly damped. Heat then also shifts their frequencies, which is left out, and can change the value by a third or more.", "A separate calculation of its harmonic spectrum, by frozen waves, found no imaginary mode at its own wavevectors.", "The remaining notes are on the crystal's structure and ground state.", "The crystal's structure is within 0.1 Å of space group I4/mmm.", "The magnetic order is undecided, since the lowest states are too close to rank with confidence.", "The gap depends on the order: in r²SCAN+U and on the same k-points, another state, with opposed spins and no net moment, has a gap that is 0.08 eV wider."]}, "run_times": {"this_property": ["Drawing of randomly displaced supercells: 1 s on 4 vCPUs (AMD EPYC).", "r²SCAN+U single point, 136 runs (spin-polarised): from 9 s (27 atoms, 12 k-points) to 4.3 min (36 atoms, 12 k-points) on 16 vCPUs, summing to 2.1 h.", "PBEsol+U single point, 4 runs (9 atoms, spin-polarised): from 6 s to 7 s (both of those: 3×3×3 k-mesh, light settings) on 4 vCPUs (AMD EPYC), summing to 27 s.", "PBEsol+U search for the lowest filling of the orbitals, 2 runs (9 atoms, 16 k-points, spin-polarised, light settings): 8 to 15 s each on 4 vCPUs.", "PBEsol+U relaxation (9 atoms, 4×4×4 k-mesh, spin-polarised, 8 steps): 17 s on 4 vCPUs (AMD EPYC).", "PBEsol+U relaxation (9 atoms, 6×6×6 k-mesh, spin-polarised, 2 steps): 12 s on 16 vCPUs (AMD EPYC).", "PBEsol+U single point with band energies (9 atoms, 6×6×6 k-mesh, bands at 66 k-points, spin-polarised): 13 s on 16 vCPUs (AMD EPYC).", "PBEsol+U single point with band energies (9 atoms, 6×6×6 k-mesh, bands at 8 k-points, spin-polarised): 29 s on 4 vCPUs (AMD EPYC).", "PBEsol+U DFPT permittivity and Born charges with their ground state (9 atoms, 5×5×5 k-mesh, further k-points of its own for the field's response, spin-polarised): 34 s on 16 vCPUs (AMD EPYC).", "phono3py and FourPhonon, phonon Boltzmann transport with three-phonon scattering and randomly sampled four-phonon processes, after a fit of force constants to given forces (9 atoms, 1,372 three-phonon q-points): 6.3 min on 16 vCPUs (Intel Xeon).", "Together these used 36 vCPU-hours."]}}